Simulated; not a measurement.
{"material": "amorphous SiO₂/largely crystalline HfO₂ with an oxide layer of Ge, at 3.6×10¹⁴ cations/cm²", "family": "thinner and thicker dipole layers between amorphous silica and largely crystalline hafnia", "design": {"dopant": "Ge", "codopant": null, "share": 50, "cations": 4}, "added_cations_1e14_per_cm2": {"Ge": 3.63}, "method": "Learned potentials made this structure. NEP89 quenched the two films, and PET-MAD relaxed them, and then, with every mass set to 25 u, melted the middle of the stack at 5000 K, held it at 3200 K for 4.5 ps, cooled it to 1400 K in 9 ps and then to 100 K, and relaxed it. r²SCAN at 500 eV (PAW, Γ point, dipole correction) then relaxed it for up to 12 steps, towards 0.12 eV/Å. Atoms tagged 0 stayed where the potentials put them, and those tagged 2 moved as one body. The undoped stacks' and crystalline oxides' values were calculated beforehand in the DFT code, with the same PAW files. A threshold shift is the vacuum step of a blank, which is the same stack with a layer of HfO₂, less this stack's. The blank's layer has as many cations as this one. What HSE06 adds to the blank is taken from a blank with eight. No cell was tested for whether bonds still join the silica to the hafnia.", "check_against_measurements": "At this dose the method failed its check. With La, Al and Y, mean shifts from the blank were 0.165 V off, where predicting no shift gives 0.166, though the three came out in the measured order. From the stack with no layer, which wasn't the check's zero, they were 0.05 V off. The measured values were interpolated or scaled from other doses, and the other elements and quantities are unchecked at this one. No measured shift was compared for Ge.", "limits": "There is no silicon channel, gate metal or fixed charge, and the layer was put at the interface by hand. The potentials have no explicit long-range electrostatics. PET-MAD's energies favour large dipoles more than r²SCAN's do, so it probably exaggerates differences between layers. The slab's free faces can set its gap. The melt's height is fixed by an assumed volume for each oxide, which the added thickness mostly repeats.", "note": "This is one small glass. Its step scatters from glass to glass by 0.6 to 1.2 V, depending on the layer, so only the mean of many is a prediction. A state's shares are as the DFT code divides it among the atoms, and another division would give other shares.", "zero_of_the_shifts": "The blank only adds HfO₂ to HfO₂, which should shift nothing, yet its vacuum step lies 0.21 ± 0.05 V from that of the stack with no layer, for an unknown cause. So the zero of these shifts is unsure by about that much, and those from the blank were mostly more negative than the measured ones.", "threshold_shift_of_all_cells_V": {"mean": 0.013, "standard_error": 0.075, "cells": 125, "mean_from_the_stack_with_no_layer": 0.232}, "r2SCAN": {"vacuum_step_hafnia_less_silica_eV": -1.336, "slab_gap_eV": 3.966, "highest_filled_state_shares": {"Si": 0.0, "O": 0.95, "Hf": 0.05, "Ge": 0.0}, "lowest_empty_state_shares": {"Si": 0.08, "O": 0.57, "Hf": 0.06, "Ge": 0.3}, "threshold_shift_V": -0.104, "largest_force_left_eV_per_angstrom": 0.1, "dopants": {"Ge": {"effective_coordination_number": 3.97, "oxygen_bond_angstrom": 1.753, "share_of_its_oxygens_on_Si": 0.64, "share_of_its_oxygens_on_Hf": 0.29}}, "Si_O_Si_bridges": 41, "oxygens_on_one_Si": 14, "O_O_bonds": 0}, "structure_from_the_learned_potentials": {"cell_angstrom": [10.5, 10.5, 28.0], "elements": "Si Si Si O O Si O Si O O O O O Si O Si O Si O O O Si O O Si O O O O O Si Si Si O Si Si O Si O O O O Si O Si O O O O O Si Si O O O Si Si O O O Si O O Si O O O O O O O O O O Hf O Hf Hf Hf O O Hf O O O O O O Hf Hf O Hf Hf O O Hf Hf O O Hf Hf Hf O O O Hf O Hf O Hf Hf O O O O O Hf O O Hf O O O O O O O O O O Hf O O O O O Hf O O Hf O O O Hf O Ge O O Ge Ge O O Ge O O O", "tags": "011111111000010101011101111100100011001111100111110000000001000010010111211122221121122112212122121221212111221211121122111121211211222121222221111111111111", "positions_angstrom": [[6.223, 4.49, 6.558], [5.736, 4.665, 9.487], [8.642, 2.214, 11.011], [2.652, 2.587, 11.514], [5.245, 0.509, 14.825], [1.009, 5.706, 11.017], [0.874, 4.878, 9.614], [9.086, 7.339, 11.476], [10.036, 6.033, 11.654], [4.187, 0.811, 5.907], [7.568, 8.087, 6.009], [6.368, 3.982, 8.085], [7.666, 4.291, 5.81], [1.918, 9.732, 12.978], [9.73, 7.758, 7.49], [4.18, 2.667, 11.014], [4.166, 2.169, 8.101], [6.551, 3.984, 12.077], [9.373, 4.705, 7.744], [7.906, 3.068, 12.296], [5.644, 3.267, 15.748], [9.824, 5.379, 15.505], [4.89, 8.663, 6.362], [10.046, 5.733, 17.101], [4.624, 9.72, 14.056], [5.462, 6.254, 9.911], [7.903, 6.917, 10.47], [6.495, 9.142, 10.474], [3.679, 10.112, 8.2], [10.27, 10.38, 7.217], [7.236, 10.291, 9.488], [9.988, 9.17, 8.231], [6.169, 7.696, 6.818], [6.127, 0.39, 8.382], [6.513, 7.546, 9.964], [1.966, 3.414, 12.748], [9.416, 6.224, 5.46], [9.2, 7.764, 5.955], [9.489, 3.116, 9.936], [1.842, 4.931, 12.165], [2.031, 8.206, 13.557], [10.042, 8.487, 10.876], [1.092, 8.576, 10.405], [8.571, 9.499, 8.908], [10.389, 3.931, 8.756], [5.252, 8.486, 13.14], [7.626, 1.178, 10.259], [6.888, 4.268, 10.526], [1.744, 7.104, 10.607], [5.257, 2.984, 12.214], [9.216, 4.729, 6.114], [3.746, 9.859, 6.58], [6.428, 7.874, 8.441], [5.076, 3.48, 5.952], [2.205, 9.547, 6.04], [0.645, 10.102, 5.884], [0.906, 2.618, 6.215], [0.977, 9.071, 8.851], [0.717, 1.18, 5.412], [4.375, 3.905, 9.964], [3.995, 2.358, 6.481], [5.842, 6.102, 6.519], [2.51, 2.918, 6.089], [4.596, 0.791, 8.863], [4.495, 1.177, 10.418], [0.59, 2.769, 7.835], [10.373, 3.712, 5.538], [9.548, 1.141, 11.843], [10.183, 8.895, 5.189], [0.785, 4.707, 15.287], [6.142, 5.394, 12.841], [3.077, 5.964, 17.149], [9.934, 4.584, 20.989], [3.163, 3.463, 16.712], [4.803, 4.76, 17.27], [1.706, 8.076, 16.304], [1.185, 0.449, 21.282], [6.434, 8.358, 22.379], [2.93, 3.111, 22.381], [6.434, 9.831, 20.99], [6.627, 0.868, 16.925], [9.984, 1.679, 18.653], [6.433, 1.859, 20.796], [2.985, 3.153, 13.97], [4.697, 6.279, 19.066], [4.682, 1.814, 22.754], [1.184, 1.819, 22.754], [10.05, 0.173, 17.185], [6.486, 1.952, 18.739], [9.934, 3.113, 22.381], [2.935, 9.834, 20.995], [9.945, 6.92, 18.716], [6.431, 3.11, 22.381], [8.556, 4.419, 15.251], [1.184, 7.067, 22.755], [9.937, 8.362, 22.383], [3.912, 2.201, 15.349], [2.934, 1.862, 20.796], [1.797, 9.662, 11.367], [4.683, 0.447, 21.281], [4.681, 5.696, 21.274], [8.103, 9.89, 17.199], [6.437, 7.108, 20.792], [0.754, 0.077, 13.741], [8.18, 1.815, 22.752], [1.511, 9.933, 17.51], [9.672, 6.783, 14.734], [7.69, 2.759, 15.768], [8.185, 7.064, 22.748], [1.183, 5.701, 21.278], [6.64, 7.061, 18.585], [1.18, 4.261, 22.808], [8.208, 5.913, 19.226], [1.151, 0.576, 19.124], [4.14, 8.875, 15.408], [4.682, 4.256, 22.802], [4.786, 10.173, 17.186], [1.26, 5.79, 19.073], [9.94, 1.864, 20.797], [2.934, 8.36, 22.381], [0.944, 8.35, 18.694], [0.549, 3.13, 18.013], [8.166, 0.598, 19.142], [5.378, 3.54, 18.63], [8.182, 4.257, 22.803], [0.511, 2.895, 13.178], [9.936, 9.834, 20.994], [8.534, 8.227, 18.2], [8.93, 1.607, 14.713], [6.433, 4.581, 20.989], [2.786, 7.24, 18.689], [6.398, 5.858, 17.095], [4.685, 7.062, 22.748], [2.932, 7.111, 20.794], [9.944, 7.113, 20.795], [3.939, 6.346, 14.538], [8.182, 5.696, 21.276], [3.385, 9.08, 18.16], [2.93, 4.584, 20.992], [8.183, 0.446, 21.281], [4.686, 9.504, 22.806], [8.182, 9.506, 22.807], [1.186, 9.51, 22.811], [1.476, 4.583, 17.158], [3.014, 0.668, 16.502], [2.818, 7.68, 15.052], [3.363, 10.424, 13.296], [6.215, 8.817, 17.584], [5.493, 6.783, 13.774], [10.125, 1.414, 13.457], [8.361, 8.008, 12.744], [8.333, 9.266, 15.355], [8.301, 7.807, 14.458], [8.246, 2.721, 17.655], [4.965, 0.64, 18.957], [6.791, 7.042, 14.877]]}, "structure_after_r2SCAN": {"cell_angstrom": [10.5, 10.5, 28.0], "elements": "Si Si Si O O Si O Si O O O O O Si O Si O Si O O O Si O O Si O O O O O Si Si Si O Si Si O Si O O O O Si O Si O O O O O Si Si O O O Si Si O O O Si O O Si O O O O O O O O O O Hf O Hf Hf Hf O O Hf O O O O O O Hf Hf O Hf Hf O O Hf Hf O O Hf Hf Hf O O O Hf O Hf O Hf Hf O O O O O Hf O O Hf O O O O O O O O O O Hf O O O O O Hf O O Hf O O O Hf O Ge O O Ge Ge O O Ge O O O", "tags": "011111111000010101011101111100100011001111100111110000000001000010010111211122221121122112212122121221212111221211121122111121211211222121222221111111111111", "positions_angstrom": [[6.223, 4.49, 6.558], [5.879, 4.617, 9.547], [8.843, 2.09, 10.996], [2.861, 2.514, 11.617], [5.834, 0.257, 14.695], [1.184, 5.58, 11.012], [0.974, 4.774, 9.604], [9.279, 7.238, 11.467], [10.194, 5.911, 11.599], [4.187, 0.811, 5.907], [7.568, 8.087, 6.009], [6.368, 3.982, 8.085], [7.666, 4.291, 5.81], [2.4, 9.581, 12.827], [9.73, 7.758, 7.49], [4.367, 2.599, 11.084], [4.166, 2.169, 8.101], [6.827, 3.818, 12.076], [9.373, 4.705, 7.744], [8.164, 2.909, 12.302], [6.29, 2.928, 15.705], [10.506, 5.048, 15.504], [4.89, 8.663, 6.362], [10.808, 5.441, 17.078], [5.137, 9.509, 13.937], [5.662, 6.201, 9.994], [8.094, 6.965, 10.407], [6.556, 9.116, 10.482], [3.679, 10.112, 8.2], [10.27, 10.38, 7.217], [7.244, 10.285, 9.493], [9.988, 9.17, 8.231], [6.169, 7.696, 6.818], [6.127, 0.39, 8.382], [6.654, 7.535, 9.957], [2.257, 3.338, 12.896], [9.416, 6.224, 5.46], [9.2, 7.764, 5.955], [9.548, 3.07, 9.908], [2.02, 4.828, 12.198], [2.48, 8.062, 13.418], [10.244, 8.444, 10.993], [1.244, 8.492, 10.362], [8.571, 9.499, 8.908], [10.389, 3.931, 8.756], [5.736, 8.256, 13.033], [7.733, 1.105, 10.314], [7.067, 4.145, 10.516], [1.861, 6.992, 10.525], [5.51, 2.849, 12.24], [9.216, 4.729, 6.114], [3.746, 9.859, 6.58], [6.428, 7.874, 8.441], [5.076, 3.48, 5.952], [2.205, 9.547, 6.04], [0.645, 10.102, 5.884], [0.906, 2.618, 6.215], [0.977, 9.071, 8.851], [0.717, 1.18, 5.412], [4.534, 3.86, 10.064], [3.995, 2.358, 6.481], [5.842, 6.102, 6.519], [2.51, 2.918, 6.089], [4.596, 0.791, 8.863], [4.596, 1.128, 10.424], [0.59, 2.769, 7.835], [10.373, 3.712, 5.538], [9.896, 1.067, 11.711], [10.183, 8.895, 5.189], [1.528, 4.53, 15.233], [6.574, 5.208, 12.89], [3.878, 5.645, 17.155], [10.823, 4.124, 21.001], [3.9, 3.15, 16.731], [5.592, 4.366, 17.309], [2.213, 7.861, 16.166], [2.074, -0.011, 21.294], [7.322, 7.898, 22.391], [3.818, 2.651, 22.393], [7.322, 9.372, 21.002], [7.381, 0.465, 16.893], [10.82, 1.295, 18.642], [7.322, 1.399, 20.808], [3.36, 2.926, 14.039], [5.558, 5.825, 19.081], [5.57, 1.354, 22.766], [2.072, 1.36, 22.766], [10.847, -0.192, 17.18], [7.302, 1.51, 18.764], [10.822, 2.653, 22.394], [3.824, 9.374, 21.008], [10.787, 6.56, 18.734], [7.319, 2.65, 22.393], [9.326, 3.972, 15.354], [2.072, 6.608, 22.767], [10.825, 7.902, 22.395], [4.497, 1.925, 15.283], [3.823, 1.402, 20.808], [2.159, 9.507, 11.228], [5.572, -0.012, 21.293], [5.57, 5.236, 21.287], [8.894, 9.501, 17.236], [7.325, 6.648, 20.804], [1.25, -0.043, 13.562], [9.068, 1.355, 22.764], [2.306, 9.546, 17.488], [10.119, 6.37, 14.673], [8.32, 2.376, 15.793], [9.073, 6.605, 22.76], [2.072, 5.241, 21.29], [7.497, 6.636, 18.583], [2.068, 3.802, 22.82], [9.08, 5.506, 19.243], [1.966, 0.177, 19.126], [4.652, 8.645, 15.275], [5.571, 3.796, 22.814], [5.572, 9.793, 17.145], [2.095, 5.374, 19.063], [10.828, 1.404, 20.81], [3.823, 7.9, 22.393], [1.825, 7.941, 18.713], [1.306, 2.767, 17.891], [9.012, 0.172, 19.152], [6.168, 3.076, 18.61], [9.07, 3.797, 22.816], [0.807, 2.768, 13.3], [10.825, 9.374, 21.006], [9.344, 7.849, 18.255], [9.366, 1.194, 14.613], [7.321, 4.121, 21.001], [3.645, 6.837, 18.74], [7.25, 5.395, 17.125], [5.574, 6.603, 22.76], [3.821, 6.651, 20.806], [10.833, 6.654, 20.807], [4.339, 6.151, 14.38], [9.071, 5.236, 21.289], [4.187, 8.633, 18.042], [3.819, 4.124, 21.005], [9.072, -0.014, 21.293], [5.574, 9.044, 22.818], [9.071, 9.046, 22.819], [2.074, 9.05, 22.823], [2.235, 4.284, 17.117], [3.778, 0.364, 16.535], [3.282, 7.503, 14.884], [3.87, 10.223, 13.177], [7.0, 8.406, 17.58], [5.939, 6.608, 13.757], [10.535, 1.209, 13.326], [8.572, 7.714, 12.822], [9.048, 8.845, 15.414], [8.751, 7.42, 14.516], [8.993, 2.274, 17.67], [5.802, 0.164, 18.96], [7.153, 6.85, 14.975]]}, "run_times": ["melt and quench of 2 cells with the learned potential PET-MAD, 64 runs (156 atoms): 2,518 to 5,607 s each on 4 vCPUs (AMD EPYC, Intel Xeon).", "r²SCAN relaxation, 128 runs (156 atoms): 89 to 1,239 s each on 16 vCPUs (AMD EPYC, Intel Xeon).", "HSE06 single point, 3 runs (156 atoms): 444 to 1,556 s each on 16 vCPUs (AMD EPYC, Intel Xeon)."]}